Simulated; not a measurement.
{"formula": "HgCd4Cl8", "space_group": "C2/m", "property": "relaxed structure and formation energy", "method": {"name": "r²SCAN+rVV10", "program": "dft"}, "notes": ["A learned potential took the relaxation's first steps, and DFT finished it. No distortion of lower symmetry was looked for, except any that an order of spins or orbitals brings, so the crystal may be unstable against one.", "The values with spin–orbit coupling rest on a further run, with no atom moved. All the others leave it out.", "The hull is built from a list of measured and predicted phases of these elements, in the same method. Most of those were relaxed by a learned potential and then loosely by DFT, which in a few left the potential's cell as it was.", "A label such as Cd1 counts that element's sites, in the structure's order.", "The formation energy is relative to solid Hg, hcp Cd and Cl₂ molecules.", "Our list of phases has no other structure of this formula, so none was compared.", "The gap of a halide in r²SCAN+rVV10 is typically 25 to 35% too narrow, by our tests."], "values": {"formation_energy_eV_per_atom": -1.282, "energy_above_hull_meV_per_atom": 38, "cohesive_energy_eV_per_atom": 2.56, "band_gap_eV": 1.89, "gap_is_direct": false, "least_direct_gap_eV": 2.98, "density_g_per_cm3": 4.63, "volume_Å3_per_atom": 25.78, "magnetic_order": "none", "formation_energy_with_spin_orbit_eV_per_atom": -1.272, "band_gap_with_spin_orbit_eV": 1.9, "least_direct_gap_with_spin_orbit_eV": 2.98, "dimensions_of_bonding": 3, "is_polar": false, "nearest_neighbours_Å": {"Cd–Cl": 2.61, "Hg–Cl": 3.65}, "neighbours": {"Hg": "10 Cl (2 at 3.65, 4 at 3.80 and 4 at 3.82 Å)", "Cd1 and Cd2": "6 Cl at 2.61 to 2.67 Å [CdCl₆ octahedron, angles 86 to 95°]", "Cl1": "3 Cd (2 at 2.61 and 1 at 2.64 Å) and 1 Hg at 3.65 Å", "Cl2 and Cl3": "3 Cd at 2.63 to 2.67 Å and 2 Hg at 3.80 to 3.82 Å", "Cl4": "3 Cd (2 at 2.61 and 1 at 2.63 Å)"}, "shortest_distances_of_other_pairs_Å": {"Cd–Cd": 3.83, "Hg–Hg": 3.84}, "lowest_mixture_of_other_formulas": [{"formula": "CdCl2", "space_group": "R-3m", "share_of_atoms": 0.923, "formation_energy_eV_per_atom": -1.429, "structure_is_from": "the Materials Project"}, {"formula": "Hg", "share_of_atoms": 0.077}], "energy_above_that_mixture_meV_per_atom": 38}, "structure": {"cell": {"a": 18.231, "b": 3.843, "c": 12.434, "beta": 129.7}, "sites": [["Hg", "2a", 0, 0, 0], ["Cd", "4i", 0.1449, 0, 0.4626], ["Cd", "4i", 0.3371, 0, 0.173], ["Cl", "4i", 0.0405, 0, 0.7479], ["Cl", "4i", 0.2889, 0, 0.9202], ["Cl", "4i", 0.3332, 0, 0.6594], ["Cl", "4i", 0.3749, 0, 0.4157]], "relaxed_in": "r²SCAN+rVV10", "before_relaxation": {"source": "a calculated one from the Alexandria database", "space_group": "C2/m", "cell": {"a": 18.946, "b": 3.921, "c": 13.1, "beta": 131.14}, "sites": [["Hg", "2a", 0, 0, 0], ["Cd", "4i", 0.1479, 0, 0.4721], ["Cd", "4i", 0.3372, 0, 0.1744], ["Cl", "4i", 0.0408, 0, 0.7373], ["Cl", "4i", 0.2876, 0, 0.9262], ["Cl", "4i", 0.337, 0, 0.6506], ["Cl", "4i", 0.3662, 0, 0.4067]]}}, "notes_on_the_results": {"notes": ["Through its 10 Cl, Hg shares faces with 2 Hg and 2 Cd, edges with 6 Cd, and corners with 12 Cd. Through its 6 Cl, Cd1 shares a face with 1 Hg, edges with 4 Cd, and corners with 4 Hg and 4 Cd (Cd–Cl–Cd 128 to 129°). Through its 6 Cl, Cd2 shares edges with 3 Hg and 4 Cd, and corners with 2 Hg and 4 Cd (Cd–Cl–Cd 128 to 129°).", "No moments survive from a start with parallel spins.", "The band gap is indirect, from the zone-boundary point k = (0.5, 0.5, −0.5) to Γ. The least direct gap lies at the zone-boundary point k = (0.5, 0.5, −0.5). Here k is in the reciprocal axes of the conventional cell."], "on_the_method": {"known_error": "On compounds with a large volume per atom in our tests, it missed measured formation enthalpies by 0.06 eV per atom and volumes by 1.7% on average. Its competing phases and elements may have used any of our builds. Put on one zero, their energies agreed within 0.13 meV per atom in nine of ten, but about one magnetic run in fifty ended in another state."}}, "run_times": {"relaxation_and_ground_state": ["The learned potential PET-MAD, first guess at the structure, which DFT may not use (13 atoms): 11 s on 4 vCPUs (AMD EPYC).", "r²SCAN+rVV10 single point, 2 runs (13 atoms): 14 s (20 k-points) and 29 s (36 k-points, spin-polarised) on 4 vCPUs (Intel Xeon).", "r²SCAN+rVV10 relaxation, 2 runs (13 atoms): 11 s (36 k-points, 6 steps) and 14 s (120 k-points, 2 steps) on 16 vCPUs (Intel Xeon).", "r²SCAN+rVV10 single point with band energies (13 atoms, 36 k-points, bands at 61 k-points): 12 s on 16 vCPUs (Intel Xeon).", "r²SCAN+rVV10 single point with band energies (13 atoms, 36 k-points, bands at 21 k-points): 23 s on 4 vCPUs (Intel Xeon).", "r²SCAN+rVV10+SOC single point with band energies (13 atoms, 20 k-points, bands at 9 k-points): 11 s on 16 vCPUs (Intel Xeon).", "Together these used 18 vCPU-minutes."]}}